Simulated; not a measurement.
{"material": "amorphous SiO₂/largely crystalline HfO₂ with an oxide layer of 50% Al and 50% Zr", "family": "dipole layers between amorphous silica and largely crystalline hafnia", "design": {"dopant": "Al", "codopant": "Zr", "share": 50}, "added_cations_1e14_per_cm2": {"Al": 3.63, "Zr": 3.63}, "method": "Learned potentials made this structure. NEP89 quenched the two films, and PET-MAD relaxed them, and then, with every mass set to 25 u, melted the middle of the stack at 5000 K, held it at 3200 K for 4.5 ps, cooled it to 1400 K in 9 ps and then to 100 K, and relaxed it. r²SCAN at 500 eV (PAW, Γ point, dipole correction) then relaxed it for up to 12 steps, towards 0.12 eV/Å. Atoms tagged 0 stayed where the potentials put them, and those tagged 2 moved as one body. The undoped stacks' and crystalline oxides' values were calculated beforehand in the DFT code, with the same PAW files. A threshold shift is the vacuum step of a blank, which is the same stack with a layer of HfO₂, less this stack's.", "check_against_measurements": "This method missed its check: for six elements, differences between mean shifts were 0.32 V off, where 0.25 was allowed and predicting no change gives 0.44. That supports a large change's direction, and not its size. The other quantities are unchecked. Measured with Al alone, in other stacks: +40 mV for each 10¹⁴/cm² (Suarez-Segovia et al., IEEE Electron Device Letters), and +0.12 V for 0.56 nm of its oxide (Zheng et al., IEEE Transactions on Electron Devices, 2022). No measured shift was compared for Zr.", "limits": "There is no silicon channel, gate metal or fixed charge, and the layer was put at the interface by hand. The potentials have no explicit long-range electrostatics. PET-MAD's energies favour large dipoles more than r²SCAN's do, so it probably exaggerates differences between layers. The slab's free faces can set its gap. The melt's height is fixed by an assumed volume for each oxide, which the added thickness mostly repeats.", "note": "This is one small glass. Its step scatters from glass to glass by 0.6 to 1.2 V, depending on the layer, so only the mean of many is a prediction. A state's shares are as the DFT code divides it among the atoms, and another division would give other shares.", "zero_of_the_shifts": "The blank only adds HfO₂ to HfO₂, which should shift nothing, yet its vacuum step lies 0.26 ± 0.05 V from that of the stack with no layer, for an unknown cause. So the zero of these shifts is unsure by about that much, and those from the blank were mostly more negative than the measured ones.", "threshold_shift_of_all_cells_V": {"mean": 0.092, "standard_error": 0.076, "cells": 128, "mean_from_the_stack_with_no_layer": 0.357}, "r2SCAN": {"vacuum_step_hafnia_less_silica_eV": -2.691, "slab_gap_eV": 3.659, "highest_filled_state_shares": {"O": 0.95, "Si": 0.03, "Hf": 0.0, "Zr": 0.01, "Al": 0.0}, "lowest_empty_state_shares": {"O": 0.39, "Si": 0.0, "Hf": 0.6, "Zr": 0.01, "Al": 0.0}, "threshold_shift_V": 0.862, "largest_force_left_eV_per_angstrom": 0.081, "dopants": {"Al": {"effective_coordination_number": 4.61, "oxygen_bond_angstrom": 1.839, "share_of_its_oxygens_on_Si": 0.35, "share_of_its_oxygens_on_Hf": 0.65}, "Zr": {"effective_coordination_number": 4.73, "oxygen_bond_angstrom": 2.053, "share_of_its_oxygens_on_Si": 0.42, "share_of_its_oxygens_on_Hf": 0.58}}, "Si_O_Si_bridges": 40, "oxygens_on_one_Si": 16, "O_O_bonds": 0}, "structure_from_the_learned_potentials": {"cell_angstrom": [10.5, 10.5, 29.0], "elements": "O O Si O O Si O O O O Si Si O Si O O Si Si Si O Si O O O Si Si O O O O Si Si O O O O Si O O O O O Si O Si Si O Si O O O O Si O O O O O O O O Si O Si Si Si O O Si O O O O O Hf O O O O O O Hf Hf Hf Hf O Hf Hf O O O O O O O Hf O Hf O O O O O O Hf O Hf Hf O O Hf O Hf O O O O O Hf Hf Hf O O Hf O O O Hf O O O Hf Hf O O Hf O O O O Hf Hf O O O O Zr O O O O Al O Al Zr Al O O O Zr O O Al Zr O O", "tags": "1001110011011110011100101001010001101000000101000011000101100111111101012112212121111221111122222121122112221122212211111111222211122122121122221111111111111111111111", "positions_angstrom": [[9.452, 3.488, 11.953], [4.109, 6.675, 7.492], [1.584, 4.051, 8.015], [9.288, 6.536, 15.872], [4.121, 3.959, 10.416], [2.573, 4.012, 11.011], [2.352, 7.379, 5.738], [8.678, 5.124, 7.632], [5.474, 0.56, 10.202], [8.558, 3.453, 9.642], [1.629, 8.667, 6.459], [8.918, 2.463, 10.845], [10.159, 5.107, 13.857], [2.167, 8.637, 9.63], [6.497, 9.966, 12.432], [1.655, 8.47, 8.085], [7.398, 9.168, 8.548], [9.308, 3.759, 13.516], [6.825, 0.2, 10.995], [2.917, 1.148, 10.223], [3.836, 0.393, 6.317], [2.869, 3.189, 7.547], [0.384, 1.476, 16.625], [0.127, 3.354, 7.851], [7.377, 0.211, 16.338], [7.943, 5.652, 6.268], [7.91, 9.407, 5.448], [1.18, 9.596, 10.448], [6.96, 10.434, 7.628], [7.715, 3.894, 13.791], [5.672, 6.67, 7.911], [6.789, 10.482, 6.007], [5.194, 10.15, 5.767], [3.685, 9.228, 9.597], [2.622, 5.307, 12.056], [5.534, 3.272, 6.673], [6.281, 4.186, 13.045], [0.074, 8.82, 5.971], [6.182, 8.06, 8.607], [6.534, 6.389, 6.58], [7.602, 4.289, 5.396], [2.514, 9.981, 6.065], [3.943, 3.288, 6.317], [2.315, 7.31, 10.547], [9.007, 8.393, 6.174], [3.306, 6.748, 11.707], [3.984, 0.674, 7.922], [2.973, 6.073, 6.486], [8.116, 2.613, 7.298], [3.692, 1.853, 5.563], [10.11, 1.471, 10.438], [1.699, 4.262, 9.643], [9.042, 3.619, 8.146], [3.614, 4.779, 5.663], [7.008, 1.477, 5.363], [4.76, 6.453, 11.022], [8.846, 6.849, 5.621], [1.954, 2.787, 11.873], [7.649, 1.56, 11.308], [8.65, 8.45, 7.772], [5.913, 5.393, 8.88], [4.045, 0.304, 9.487], [7.586, 0.289, 14.744], [0.071, 6.256, 14.888], [7.535, 9.563, 13.622], [5.336, 5.045, 10.404], [6.466, 4.46, 11.431], [4.449, 3.028, 16.036], [7.038, 2.917, 6.132], [7.694, 9.698, 10.036], [1.665, 5.462, 7.237], [3.556, 7.736, 13.05], [0.416, 6.037, 23.631], [9.454, 9.172, 15.695], [2.933, 4.499, 16.179], [8.056, 7.778, 21.622], [5.336, 0.782, 21.817], [1.438, 2.71, 19.919], [8.101, 2.526, 23.577], [3.607, 9.569, 19.859], [0.411, 2.537, 23.636], [5.278, 7.081, 14.79], [5.173, 9.779, 18.015], [2.815, 7.656, 19.404], [5.152, 2.492, 17.883], [0.409, 9.539, 23.637], [6.808, 4.277, 23.204], [7.905, 7.78, 19.57], [9.1, 9.515, 20.005], [7.107, 8.192, 14.451], [6.907, 9.214, 16.84], [6.757, 6.084, 19.11], [8.056, 4.275, 21.619], [8.1, 9.523, 23.583], [5.335, 4.282, 21.814], [1.558, 7.788, 23.208], [0.086, 0.785, 21.82], [2.626, 0.944, 19.553], [2.806, 7.794, 21.622], [6.809, 3.472, 18.29], [8.973, 9.325, 12.981], [8.056, 0.774, 21.624], [5.335, 7.786, 21.816], [4.284, 4.692, 17.954], [2.795, 4.334, 19.488], [0.084, 7.787, 21.821], [4.22, 2.533, 22.103], [6.807, 7.778, 23.207], [5.986, 0.977, 16.666], [0.808, 0.492, 18.855], [1.556, 0.787, 23.211], [8.105, 6.022, 23.577], [9.472, 2.532, 22.106], [9.655, 4.358, 18.085], [5.659, 2.531, 23.631], [2.852, 9.539, 23.582], [3.904, 6.046, 20.068], [1.167, 8.23, 18.117], [8.084, 4.401, 19.412], [0.157, 9.834, 17.223], [0.203, 2.554, 18.338], [8.549, 0.573, 17.506], [6.022, 0.993, 19.108], [7.892, 0.584, 19.521], [2.807, 4.285, 21.618], [2.857, 6.037, 23.572], [2.854, 2.54, 23.58], [9.474, 6.031, 22.105], [3.834, 6.154, 15.75], [9.275, 6.127, 19.926], [1.553, 5.948, 19.117], [9.47, 9.534, 22.109], [6.805, 0.777, 23.209], [6.531, 9.192, 19.456], [5.663, 6.031, 23.628], [4.224, 6.034, 22.1], [6.43, 6.685, 16.473], [0.086, 4.282, 21.82], [10.025, 2.516, 14.272], [4.417, 7.75, 18.151], [1.561, 4.285, 23.206], [4.219, 9.535, 22.107], [5.658, 9.53, 23.635], [2.806, 0.791, 21.625], [2.398, 3.191, 14.698], [3.306, 0.804, 14.179], [1.159, 1.555, 14.768], [5.721, 5.567, 13.677], [8.963, 7.84, 17.867], [1.512, 9.887, 15.748], [0.92, 10.46, 13.34], [7.988, 7.819, 16.149], [1.894, 3.61, 17.704], [5.396, 6.199, 17.889], [2.924, 9.326, 14.365], [10.298, 9.155, 14.059], [4.381, 8.912, 15.506], [0.666, 7.613, 14.197], [1.084, 5.712, 16.104], [1.262, 0.899, 11.282], [4.015, 2.608, 19.813], [3.708, 0.771, 17.883], [4.073, 2.389, 14.407], [10.445, 6.351, 17.865], [5.239, 2.984, 13.316], [9.031, 2.416, 19.806]]}, "structure_after_r2SCAN": {"cell_angstrom": [10.5, 10.5, 29.0], "elements": "O O Si O O Si O O O O Si Si O Si O O Si Si Si O Si O O O Si Si O O O O Si Si O O O O Si O O O O O Si O Si Si O Si O O O O Si O O O O O O O O Si O Si Si Si O O Si O O O O O Hf O O O O O O Hf Hf Hf Hf O Hf Hf O O O O O O O Hf O Hf O O O O O O Hf O Hf Hf O O Hf O Hf O O O O O Hf Hf Hf O O Hf O O O Hf O O O Hf Hf O O Hf O O O O Hf Hf O O O O Zr O O O O Al O Al Zr Al O O O Zr O O Al Zr O O", "tags": "1001110011011110011100101001010001101000000101000011000101100111111101012112212121111221111122222121122112221122212211111111222211122122121122221111111111111111111111", "positions_angstrom": [[9.576, 3.272, 11.943], [4.109, 6.675, 7.492], [1.584, 4.051, 8.015], [9.366, 6.72, 15.554], [4.135, 3.959, 10.459], [2.575, 4.016, 11.019], [2.352, 7.379, 5.738], [8.678, 5.124, 7.632], [5.422, 0.652, 10.161], [8.56, 3.54, 9.654], [1.629, 8.667, 6.459], [8.907, 2.439, 10.75], [10.207, 5.343, 13.471], [2.15, 8.645, 9.628], [6.419, 10.051, 12.343], [1.655, 8.47, 8.085], [7.398, 9.168, 8.548], [9.397, 3.934, 13.38], [6.774, 0.266, 10.912], [2.849, 1.214, 10.135], [3.836, 0.393, 6.317], [2.869, 3.189, 7.547], [0.573, 1.521, 16.347], [0.127, 3.354, 7.851], [7.401, 0.476, 16.082], [7.943, 5.652, 6.268], [7.91, 9.407, 5.448], [1.158, 9.594, 10.464], [6.96, 10.434, 7.628], [7.821, 4.103, 13.667], [5.672, 6.67, 7.911], [6.789, 10.482, 6.007], [5.194, 10.15, 5.767], [3.656, 9.269, 9.658], [2.636, 5.322, 12.06], [5.534, 3.272, 6.673], [6.368, 4.278, 12.949], [0.074, 8.82, 5.971], [6.182, 8.06, 8.607], [6.534, 6.389, 6.58], [7.602, 4.289, 5.396], [2.514, 9.981, 6.065], [3.943, 3.288, 6.317], [2.306, 7.32, 10.548], [9.007, 8.393, 6.174], [3.319, 6.756, 11.676], [3.984, 0.674, 7.922], [2.973, 6.073, 6.486], [8.116, 2.613, 7.298], [3.692, 1.853, 5.563], [10.032, 1.447, 10.182], [1.709, 4.257, 9.651], [9.042, 3.619, 8.146], [3.614, 4.779, 5.663], [7.008, 1.477, 5.363], [4.757, 6.468, 10.978], [8.846, 6.849, 5.621], [1.929, 2.794, 11.892], [7.616, 1.604, 11.24], [8.65, 8.45, 7.772], [5.913, 5.393, 8.88], [4.003, 0.34, 9.472], [7.67, 0.494, 14.495], [0.139, 6.45, 14.551], [7.576, 9.73, 13.431], [5.341, 5.057, 10.376], [6.536, 4.541, 11.35], [4.47, 3.204, 15.84], [7.038, 2.917, 6.132], [7.66, 9.728, 10.028], [1.665, 5.462, 7.237], [3.64, 7.745, 13.015], [0.245, 6.166, 23.345], [9.515, 9.336, 15.435], [2.962, 4.67, 15.967], [7.885, 7.907, 21.336], [5.165, 0.911, 21.531], [1.328, 2.835, 19.572], [7.929, 2.655, 23.291], [3.458, 9.688, 19.632], [0.24, 2.666, 23.35], [5.372, 7.241, 14.553], [5.147, 9.86, 17.607], [2.738, 7.79, 19.126], [5.099, 2.602, 17.666], [0.238, 9.668, 23.351], [6.637, 4.406, 22.918], [7.783, 7.87, 19.264], [8.969, 9.632, 19.72], [7.174, 8.345, 14.238], [7.008, 9.462, 16.58], [6.654, 6.171, 18.764], [7.885, 4.404, 21.333], [7.929, 9.652, 23.297], [5.164, 4.411, 21.528], [1.387, 7.917, 22.922], [-0.086, 0.914, 21.534], [2.552, 1.04, 19.256], [2.635, 7.922, 21.335], [6.774, 3.532, 18.029], [8.991, 9.517, 12.737], [7.885, 0.903, 21.338], [5.164, 7.914, 21.53], [4.222, 4.751, 17.782], [2.686, 4.456, 19.208], [-0.088, 7.916, 21.535], [4.049, 2.662, 21.817], [6.636, 7.907, 22.921], [5.964, 1.17, 16.344], [0.712, 0.6, 18.609], [1.385, 0.916, 22.925], [7.934, 6.151, 23.291], [9.3, 2.661, 21.82], [9.581, 4.49, 17.783], [5.488, 2.66, 23.345], [2.68, 9.668, 23.296], [3.762, 6.168, 19.807], [1.125, 8.332, 17.848], [7.998, 4.537, 19.115], [0.235, 9.952, 16.942], [0.116, 2.663, 18.005], [8.568, 0.893, 17.225], [5.964, 1.057, 18.803], [7.836, 0.727, 19.226], [2.636, 4.414, 21.332], [2.686, 6.166, 23.286], [2.683, 2.669, 23.294], [9.302, 6.16, 21.819], [4.126, 6.276, 15.805], [9.163, 6.246, 19.664], [1.465, 6.061, 18.816], [9.298, 9.663, 21.823], [6.634, 0.906, 22.922], [6.412, 9.245, 19.103], [5.492, 6.16, 23.342], [4.052, 6.163, 21.814], [6.53, 6.927, 16.238], [-0.086, 4.411, 21.534], [10.121, 2.904, 14.383], [4.342, 7.887, 17.896], [1.39, 4.414, 22.92], [4.048, 9.664, 21.821], [5.487, 9.659, 23.349], [2.635, 0.92, 21.339], [2.529, 3.403, 14.448], [3.368, 0.96, 14.026], [1.249, 1.825, 14.488], [5.728, 5.629, 13.574], [8.93, 7.925, 17.598], [1.64, 9.854, 15.548], [0.913, 10.688, 13.188], [8.052, 8.01, 15.913], [1.807, 3.777, 17.37], [5.282, 6.334, 17.454], [3.016, 9.491, 14.201], [10.33, 9.331, 13.798], [4.483, 9.088, 15.373], [0.707, 7.801, 13.846], [1.168, 5.91, 15.75], [1.172, 0.961, 11.114], [3.904, 2.696, 19.563], [3.659, 0.854, 17.592], [4.166, 2.518, 14.243], [10.402, 6.454, 17.547], [5.405, 3.022, 13.206], [8.956, 2.551, 19.551]]}, "run_times": ["melt and quench of 2 cells with the learned potential PET-MAD, 64 runs (166 atoms): 2,160 to 4,729 s each on 4 vCPUs (Intel Xeon).", "r²SCAN relaxation, 128 runs (166 atoms): 83 to 837 s each on 16 vCPUs (AMD EPYC, Intel Xeon).", "HSE06 single point, 4 runs (166 atoms): 379 to 714 s each on 16 vCPUs (AMD EPYC, Intel Xeon)."]}